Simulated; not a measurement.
{"formula": "AgAlO2", "space_group": "P6_3/mmc", "property": "surface energy and band edges", "of": {"face": "(2 1 -3 0)", "termination": "AgO2, with 2 Al at 0.31 Å beneath it as cut"}, "method": {"name": "r²SCAN on a slab, with HSE06 for the band edges that are marked so", "program": "dft", "known_error": "In our tests on ten faces, ionisation energies were on average 0.4 eV off in HSE06 and 0.8 in r²SCAN, and up to 1.1 and 1.7 too low (MgO), and seven faces' affinities 0.3 and 0.4 eV off on average, and up to 0.9 and 1.2; the surface energy is untested."}, "notes": ["The cut breaks 12.8 Ag–Ag (2.88 Å) and 12.8 Al–O (1.92 Å) bonds per nm², for the two new faces together.", "The Ag–Ag pairs were taken for bonds by their distances alone. Here those atoms are at most weakly bonded to each other, so those pairs are better read as contacts.", "The slab is bare and stoichiometric. A learned potential (PET-OMat) chose its cut and starting positions, from which r²SCAN relaxed it, with its middle held. A reconstruction may have been missed.", "The remaining notes are on the crystal's structure and ground state.", "r²SCAN puts Cu's and Ag's filled d levels too high, so such a compound's gap is typically 0.8 to 1.5 eV too narrow, and can close."], "values": {"surface_energy_J_per_m2": 1.3, "ionisation_energy_eV": 5.38, "electron_affinity_eV": 3.48, "ionisation_energy_hse06_eV": 5.93, "electron_affinity_hse06_eV": 3.08, "gap_at_face_eV": 1.9, "tensile_surface_stress_averaged_over_directions_N_per_m": 1.1, "outer_atoms_move_out_from_slab_middle_A": {"Ag": 0.1, "O": -0.01}}, "structure": {"cell": {"a": 2.88, "c": 12.26}, "sites": [["Ag", "2c", "1/3", "2/3", 0.25], ["Al", "2a", 0, 0, 0], ["O", "4f", "1/3", "2/3", 0.0779]], "relaxed_in": "r²SCAN", "starting_structure": "a measured one from the Crystallography Open Database", "slab": {"atoms": 136, "thickness_A": 16.0, "surface_cell": {"a": 7.62, "b": 12.26, "gamma": 90.0}}}, "ground_state": {"method": "r²SCAN", "program": "dft", "energy_above_hull_meV_per_atom": 0, "magnetic_order": "none"}, "run_times": {"this_property": ["The learned potential PET-OMat, first guess at the structure, which DFT may not use (8 atoms): 9 s on 4 vCPUs (AMD EPYC).", "The learned potential PET-OMat, screening and relaxations of candidate slabs, 4 runs (at most 128 atoms): from 52 s (1 face) to 4.7 min (13 faces) on 16 vCPUs, summing to 8.9 min.", "r²SCAN relaxation in a fixed cell, 7 runs (cell with vacuum): from 17 s (40 atoms, 12 k-points, 4 steps) to 4.8 min (112 atoms, 26 k-points, 6 steps) on 16 vCPUs, summing to 11 min.", "r²SCAN single point, 8 runs: from 7 s (8 atoms, 140 k-points) to 80 s (8 atoms, 3,021 k-points) on 4 vCPUs (AMD EPYC), summing to 3.7 min.", "r²SCAN single point, 11 runs (cell with vacuum): from 17 s (88 atoms, 2 k-points) to 6.8 min (112 atoms, 57 k-points) on 16 vCPUs (AMD EPYC), summing to 23 min.", "r²SCAN single point with band energies, 2 runs (cell with vacuum): 45 s (64 atoms, 14 k-points, bands at 27 k-points) and 1.7 min (136 atoms, 6 k-points, bands at 14 k-points) on 16 vCPUs (AMD EPYC).", "r²SCAN single point with band energies, 2 runs (8 atoms, bands at 1 k-point): 4 s (98 k-points) and 5 s (128 k-points) on 4 vCPUs (AMD EPYC).", "HSE06 single point with band energies (8 atoms, 128 k-points, bands at 2 k-points): 10 s on 16 vCPUs (AMD EPYC).", "HSE06 single point, 3 runs (cell with vacuum): from 2.1 min (40 atoms, 5 k-points) to 44 min (72 atoms, 7 k-points) on 16 vCPUs (AMD EPYC), summing to 68 min.", "Together these used 30 vCPU-hours.", "These runs were for 4 cuts of its faces together."]}}